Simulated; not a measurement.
{"step": "MoF5* + SiCl3* → MoF4* + SiCl3F*", "face": "tetragonal MoSi₂(112)", "about": "Part of a network of reactions for the thermal atomic layer deposition of MoSi2 on itself. The slab was cut from the crystal at rev-vdW-DF2's lattice (a = 3.215, c = 7.867 Å), and is 8.3 Å thick, with its lowest 57% of atoms held and Si outermost. In rev-vdW-DF2 it had the lowest surface energy of 19 endings of 9 low-index faces that aren't polar, each in its smallest cell, at chemical potentials midway between those of the film's equilibria with its two neighbouring solids. In rev-vdW-DF2's tests of this slab with Cl, CO and an adatom, a finer k-mesh than the energies' moved an energy of adsorption by up to 0.02 eV (1.8%), a wider cell (where the site was the same) by 0.03 eV (2.3%), and more held layers by 0.09 eV (7.4%), where the percentages are of those energies' mean size. Its outer atoms shift off their symmetric places, in patterns that lie within 0.02 eV a cell of one another. The film is taken to be this form of the crystal, though it may grow in another, or be amorphous.", "method": "Plane-wave PAW DFT in our DFT code. rev-vdW-DF2 made the structures and vibrations, from starts that learned potentials proposed, and r²SCAN+rVV10, optB88-vdW and RPBE are single points on those structures. optB88-vdW is close kin to rev-vdW-DF2, so their agreement shows little, and RPBE has no dispersion, so it binds large fragments too weakly. A star marks what is adsorbed. Each fragment is alone in its cell on a clean face, where a film that grows is crowded and rough. Energies are electronic, with no zero-point energy unless they say so. The slab is Mo32Si80, with its lowest 64 atoms held, in a cell of 1.65 nm² by 25 Å, with a dipole correction. Its k-mesh is 2×2 shifted for structures and 2×2 shifted for energies, which are extrapolated from a Gaussian smearing of 0.2 eV. Each energy had a search for lower electronic states. rev-vdW-DF2's also tested for a magnet, and the other methods have spin only where it found one. Wavenumbers are with the slab held still, so by the reduced mass the stretch of a bond to one of its atoms is too low, by up to about half where that atom is much the lighter. Reactants and products are each at their lowest found, and apart, from runs that aren't among those timed here. For a metal complex that any cycle doses, a whole silane, H2, O2, O3 and N2O, that is only among the forms in which it lands from the gas. Atoms count as bonded within 1.22 times the sum of their covalent radii plus 0.1 Å, and hollows of different stacking aren't told apart.", "search": "The learned potential PET-MAD began 36 scans and 80 guesses with the bonds half made, and refined the lowest, which it also tried at 24 other places. Another learned potential climbed from 32 copies of the lowest tops. DFT tried 3 of the lowest paths, and a lower one may exist. Moves between sites and conformers are taken to be faster than the step. One calculator jumped between all these structures, which is the likely cause of any warning on its trajectory's energy.", "known_errors": ["Against 15 barriers of small molecules on Ru, Rh, Ir and NiAl, derived from measurements (three are those of functionals that match molecular beams, one of them RPBE), the mean absolute error was 0.41 eV (46% of the mean size) in rev-vdW-DF2, 0.50 (55%) in r²SCAN+rVV10, 0.35 (39%) in optB88-vdW and 0.16 (18%) in RPBE. On average rev-vdW-DF2 put the 7 from the gas 0.56 eV (77%) too low, the 5 splittings on the surface 0.29 eV (31%) too low and the 3 recombinations 0.28 eV (22%) too high. In rev-vdW-DF2, 29 differences between them of over 0.2 eV (0.87 on average) were 58% off, and 86% had the right sign. So rev-vdW-DF2 missed our pass mark (0.2 eV and 25%, with differences under 50% off and 85% right in sign). RPBE met it. Trends between faces are barely tested. No measured case had a halogen, a precursor or a large ligand, or was on Mo or a silicide.", "In all 26 whole reactions that were checked against tabulated enthalpies (of metal halides, carbonyls and RuO₄), all four methods put the way from the gaseous precursor to the film too far uphill, by a mean 1.6 to 1.9 eV a molecule (47% to 57% of the mean size). Their spread doesn't show this error, and how it's shared among the steps is unknown.", "A random 162 steps were searched again on PET-MAD alone, about three times as hard and from another seed. In rev-vdW-DF2 its top was over 0.1 eV lower (about 14% of a typical barrier) in 24, and that much higher in 11. Only 10 of the lower ones were converged saddles that lead to the products, and those were at most 0.5 eV lower.", "As a test of the program alone, VASP made r²SCAN+rVV10 single points on the same structures for 1099 steps of smaller fragments without spin. Its barriers differed from our DFT code's by a mean 0.004 eV (0.6% of their mean size), and by at most 0.03."], "outcome": "The top is a saddle that was converged on DFT's forces, with a negative curvature along its mode. DFT relaxations from its two sides gave the structures before and after it. Those could stop at 0.05 eV/Å, so either may be a shelf and no true minimum.", "top_above_the_reactants_eV": {"rev-vdW-DF2": 0.83, "r²SCAN+rVV10": 1.35, "optB88-vdW": 0.98, "RPBE": 1.3, "range": "0.52 eV, 47% of their mean size (0.52 eV without RPBE)"}, "reaction_energy_eV": {"rev-vdW-DF2": 0.25, "r²SCAN+rVV10": 0.32, "optB88-vdW": 0.28, "RPBE": 0.08, "range": "0.24 eV, 103% of their mean size (0.07 eV without RPBE)", "signs": "agree"}, "rates": {"about": "By transition-state theory, at kT/h over the highest in free energy of the top and the two sides, with no tunnelling, diffusion or count of equivalent paths. Where two fragments meet, a constant is per site, and is to be multiplied by both coverages. The adsorbate's atoms vibrate harmonically on a rigid slab, with imaginary modes and those under 50 cm⁻¹ raised to that, which understates the entropy of what is loosely bound.", "°C": [200, 300, 400], "forward": {"rev-vdW-DF2_zero_point_change_to_the_top_eV": -0.02, "rev-vdW-DF2_prefactor_over_the_top_at_300_°C_per_s": "2.7e+12", "log10_rate_constant_per_s": {"rev-vdW-DF2": [3.7, 5.3, 6.4], "r²SCAN+rVV10": [-1.8, 0.7, 2.5], "optB88-vdW": [2.2, 4.0, 5.3], "RPBE": [-1.2, 1.2, 2.9], "range": [5.5, 4.6, 3.9], "range_without_RPBE": [5.5, 4.6, 3.9]}}, "backward": {"rev-vdW-DF2_zero_point_change_to_the_top_eV": -0.04, "rev-vdW-DF2_prefactor_over_the_top_at_300_°C_per_s": "3.9e+11", "log10_rate_constant_per_s": {"rev-vdW-DF2": [5.8, 6.8, 7.6], "r²SCAN+rVV10": [0.9, 2.8, 4.1], "optB88-vdW": [4.5, 5.8, 6.7], "RPBE": [-1.0, 1.2, 2.8], "range": [6.8, 5.6, 4.8], "range_without_RPBE": [4.9, 4.0, 3.5]}}}, "in_rev-vdW-DF2": {"apart": {"MoF5*": "Mo to 1 Mo and 2 Si; F to 1 Si (×3)", "SiCl3*": "Si to 1 Si", "MoF4*": "Mo to 1 Mo and 2 Si; F to 1 Si (×2)", "SiCl3F*": "no bond to the slab"}, "along_the_path": {"before": {"eV_against_the_top_on_the_structures_mesh": -0.12, "parting_Mo1–F4_Å": 2.38, "forming_F4–Si8_Å": 2.93, "bonded": "Mo to 1 Mo and 3 Si; F to 1 Si (×2); Si to 1 Mo and 1 Si; Cl to 1 Si"}, "top": {"eV_against_the_top_on_the_structures_mesh": 0.0, "parting_Mo1–F4_Å": 2.87, "forming_F4–Si8_Å": 2.4, "bonded": "Mo to 1 Mo and 3 Si; F to 1 Si (×2); Si to 1 Mo and 1 Si; Cl to 1 Si"}, "after": {"eV_against_the_top_on_the_structures_mesh": -0.19, "parting_Mo1–F4_Å": 3.16, "forming_F4–Si8_Å": 1.8, "bonded": "Mo to 1 Mo and 4 Si; F to 1 Si (×2); Si to 1 Mo and 2 Si; Cl to 1 Si"}}, "at_the_top": {"bonds_to_the_slab_Å": {"Mo1–Si(s)": [2.44, 2.85, 3.16], "Mo1–Mo(s)": [2.83], "F4–Si(s)": [1.66], "F5–Si(s)": [1.73], "Si8–Mo(s)": [2.53], "Si8–Si(s)": [2.73], "Cl10–Si(s)": [2.19]}, "own_bonds_Å": {"Mo1–F2": 1.91, "Mo1–F3": 1.89, "Mo1–F5": 2.4, "Mo1–F6": 1.87, "Cl7–Si8": 2.08, "Si8–Cl9": 2.07, "Si8–Cl10": 2.55}, "bader_charge_e": -2.17, "bader_charges_e": {"Mo1": 1.77, "F2": -0.59, "F3": -0.61, "F4": -0.87, "F5": -0.86, "F6": -0.56, "Cl7": -0.7, "Si8": 1.64, "Cl9": -0.7, "Cl10": -0.69}, "work_function_eV": {"clean": 4.59, "with_it": 5.46}, "d_band_centre_of_the_bonded_atoms_when_clean_eV": -0.28, "moment_of_the_cell_μB": 0.25, "largest_move_of_a_slab_atom_Å": 0.25, "wavenumbers_cm-1": "64i 42 48 59 71 81 102 105 112 118 125 140 151 162 171 178 193 207 223 234 245 262 289 475 477 522 561 562 591 627", "structure_Å": "Mo1 0.00 0.00 1.61; F2 -0.80 -1.33 2.74; F3 1.75 -0.60 2.01; F4 1.86 2.18 1.68; F5 -2.02 1.30 1.46; F6 -0.11 1.20 3.04; Cl7 4.54 2.62 2.67; Si8 3.44 3.98 1.54; Cl9 2.06 4.93 2.76; Cl10 5.17 5.74 2.21; Mo(s) 0.13 0.69 -1.12; Si(s) 1.04 -1.69 -0.43; Si(s) -1.41 -1.20 0.02; Si(s) 1.92 1.95 0.03; Si(s) -2.15 1.55 -0.24; Mo(s) 3.36 3.95 -0.99; Si(s) 5.19 5.45 0.04"}}, "notes": ["SiCl3F* is taken as it lands from the gas, with no full bond from its Si to the slab. A form with one may be much lower, and may be the one in which it lands on another face.", "Whatever has over nine atoms other than H is in a wider cell than the rest. Each energy is taken against its own cell's clean slab.", "Past the top further bonds part, to give MoF4* + SiCl2F* + Cl*, so the path doesn't end at the equation's products, and any backward rate follows only from detailed balance."], "run_times": ["a search for a fragment's poses with the learned potential PET-MAD (118 atoms): 1,704 s on 16 vCPUs (AMD EPYC).", "a search for a step's saddles with the learned potential PET-MAD (122 atoms): 5,929 s on 16 vCPUs (AMD EPYC).", "rev-vdW-DF2 search for a saddle and its ends in our DFT code, with the learned potential PET-MAD choosing the steps, 2 runs (122 atoms): 830 to 3,803 s each on 16 vCPUs (AMD EPYC).", "rev-vdW-DF2 relaxation of a slab in our DFT code (112 atoms): 64 s on 16 vCPUs (AMD EPYC).", "rev-vdW-DF2 single point on a slab in our DFT code, with a search for lower electronic states, 3 runs (112 to 122 atoms): 43 to 507 s each on 16 vCPUs (AMD EPYC).", "r²SCAN+rVV10 single point on a slab in our DFT code, with a search for lower electronic states, 2 runs (112 to 122 atoms): 109 to 311 s each on 16 vCPUs (AMD EPYC).", "optB88-vdW single point on a slab in our DFT code, with a search for lower electronic states, 2 runs (112 to 122 atoms): 40 to 278 s each on 16 vCPUs (AMD EPYC).", "RPBE single point on a slab in our DFT code, with a search for lower electronic states, 2 runs (112 to 122 atoms): 31 to 192 s each on 16 vCPUs (AMD EPYC).", "searches for saddles and their ends with a learned potential, and not DFT (122 atoms): 27 s on one shared H100.", "rev-vdW-DF2 force constants of an adsorbate by finite differences in our DFT code, 2 runs (122 atoms): 1,086 to 1,227 s each on 16 vCPUs (AMD EPYC)."]}